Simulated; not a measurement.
{"material": "amorphous Ge₄₉Sn₁₃Se₃₈", "family": "infrared chalcogenide glasses", "design": {"base": "Ge", "second": "Se", "second_percent": 38, "third": "Sn", "third_percent": 13, "fourth": null, "fourth_percent": 0}, "nominal_atomic_percent": {"Ge": 49.0, "Se": 38.0, "Sn": 13.0}, "method": "One cell of this glass, which learned potentials quenched from the melt and DFT then relaxed. One cell's values scatter about the glass's. The melts were cooled under a load, which was chosen to bring six trial glasses near their measured densities. So fast a quench leaves more disorder than a real glass has, and the composition may really crystallise or unmix. VASP then calculated the cells in r²SCAN+rVV10 at one k-point, without spin. A cell counts as relaxed if no force is over 0.15 eV/Å. A learned potential proposes how the ions follow a strain or a field, and directions in which it slides are pinned. That can leave one cell's modulus a fifth too high. The moduli are Voigt's averages, an upper bound. Neighbours are counted within 0.4 Å of the sum of their covalent radii but not across four-membered rings, and their means are over the atoms. The mean bond length averages each kind of bond's median. The formation energy is from the elements' crystals and molecules, whose runs had their own cutoff and k-meshes, with no correction. The electrons' responses are plain r²SCAN's. The spectrum is of independent electrons on a finer mesh, with the empty bands raised by HSE06's shift. Tauc's line is fitted where α is 100,000 to 400,000 per cm. The index is at 1550 nm, from that spectrum alone. The index leaves out the defects' absorption, below the Tauc gap or under 0.25 eV in r²SCAN. A nearly gapless cell's index can be a fifth from the others'.", "check_against_measurements": {"summary": "Against measurements on chalcogenide films and glasses, this method's mean error, and its root-mean-square error in a change, were: density 3% low and 4% (32 cases, and 1 with no value); Young's modulus 14% low and 20% (32 cases); index 7% high and 11% (18 cases); dielectric constant κ 4% high and 24% (8 cases, and 2 with no value); Tauc gap 22% low and 29% (27 cases). Over amorphous materials of all sorts, they were 1% high and 2% for 50 bond lengths, and 1% high and 13% for 53 coordination numbers. Between like materials the Tauc gap did no better than predicting no change. There were too few cases to judge dielectric constant κ. No formation energy or thermal conductivity was compared.", "properties": {"density": {"bar": "met", "least_change_taken_as_resolved": "10%"}, "Young's modulus": {"bar": "missed, with an error in a change of 20%, against a bar of 13% and 44% for predicting no change", "least_change_taken_as_resolved": "22%"}, "refractive index": {"bar": "missed, with an error in a change of 11%, against a bar of 3.5% and 22% for predicting no change", "least_change_taken_as_resolved": "13%"}, "mean bond length": {"bar": "missed, with an error in a change of 2.7% among films, against a bar of 2% and 22% for predicting no change", "least_change_taken_as_resolved": "4%"}, "mean coordination number": {"bar": "missed, with an error in a change of 13% (15% among films), against a bar of 10% and 69% for predicting no change", "least_change_taken_as_resolved": "17%"}}, "failed": {"Tauc gap, between like materials": "an error in a change of 29%, against a bar of 9% and 24% for predicting no change"}}, "atoms_in_the_cell": {"Ge": 49, "Se": 38, "Sn": 13}, "density_g_per_cm3": 5.173, "youngs_modulus_gpa": 42.133, "mean_coordination": 3.32, "mean_bond_length_angstrom": 2.567, "formation_energy_ev_per_atom": -0.092, "bulk_modulus_gpa": 29.339, "shear_modulus_gpa": 16.711, "failures": [], "structure_from_the_learned_potential": {"cubic_cell_side_angstrom": 13.763, "positions_angstrom": {"Ge": [[9.358, 2.709, 7.842], [7.401, 5.135, 5.687], [9.645, 4.812, 3.029], [5.685, 7.096, 8.385], [4.046, 10.42, 12.369], [2.112, 0.525, 2.521], [0.571, 9.881, 6.135], [1.29, 0.455, 0.203], [10.627, 7.308, 5.96], [1.813, 10.58, 11.379], [8.274, 2.676, 2.261], [4.227, 9.285, 8.375], [3.909, 12.719, 2.967], [13.634, 4.871, 10.697], [8.822, 6.708, 4.354], [5.88, 3.819, 11.419], [0.402, 13.673, 6.476], [6.114, 6.201, 1.797], [4.542, 2.555, 13.164], [8.816, 13.096, 10.642], [5.883, 1.447, 8.369], [4.681, 13.195, 9.089], [12.197, 9.06, 5.061], [5.795, 12.993, 1.393], [5.587, 1.374, 5.875], [9.667, 7.27, 8.376], [6.337, 12.27, 10.683], [4.312, 4.618, 2.647], [5.894, 7.446, 13.46], [1.377, 11.719, 7.54], [11.739, 13.593, 7.132], [0.572, 13.113, 4.028], [2.699, 0.537, 10.014], [8.089, 1.404, 9.501], [0.335, 7.605, 8.469], [2.275, 2.789, 3.6], [7.623, 11.697, 2.612], [1.142, 12.388, 9.896], [11.569, 2.215, 10.536], [1.045, 10.686, 3.866], [3.873, 11.66, 7.316], [3.24, 0.56, 12.455], [10.611, 12.958, 4.819], [7.162, 2.893, 4.619], [4.92, 12.762, 5.25], [10.844, 12.382, 9.244], [5.89, 6.35, 11.184], [5.047, 12.636, 12.843], [0.06, 2.645, 13.741]], "Se": [[7.645, 8.436, 7.424], [10.137, 11.421, 13.508], [3.303, 2.185, 5.863], [8.326, 4.958, 7.951], [11.795, 2.215, 7.908], [0.309, 9.939, 13.089], [2.227, 8.628, 9.942], [8.275, 6.656, 10.981], [11.045, 10.06, 8.775], [13.603, 2.709, 4.189], [12.201, 13.053, 2.954], [6.68, 11.181, 4.831], [11.427, 1.506, 13.636], [7.982, 4.944, 0.98], [8.066, 2.824, 11.438], [5.702, 1.706, 1.402], [10.2, 10.53, 5.013], [0.278, 2.573, 11.177], [11.659, 5.119, 1.717], [3.199, 4.31, 0.377], [4.757, 3.356, 9.336], [3.093, 6.778, 3.085], [5.15, 5.927, 6.176], [0.261, 6.193, 12.631], [7.167, 9.493, 13.644], [9.037, 1.798, 5.708], [1.944, 7.937, 6.529], [8.914, 13.639, 3.139], [11.291, 5.04, 5.627], [11.384, 4.926, 10.023], [1.332, 5.371, 8.917], [5.601, 9.845, 10.518], [3.627, 8.353, 13.637], [7.009, 7.966, 3.247], [12.698, 13.061, 10.763], [10.761, 7.983, 13.077], [3.154, 10.424, 2.731], [13.149, 9.229, 2.847]], "Sn": [[2.927, 6.354, 11.761], [10.083, 5.319, 12.598], [12.754, 12.553, 13.643], [1.45, 2.056, 7.934], [9.314, 9.639, 1.711], [12.733, 8.335, 11.355], [8.747, 10.935, 7.4], [8.915, 9.347, 11.519], [2.13, 5.451, 5.196], [13.204, 5.333, 3.861], [8.922, 0.077, 13.382], [11.315, 2.067, 2.562], [4.687, 8.463, 4.718]]}}, "structure_relaxed_by_dft": {"cubic_cell_side_angstrom": 13.752, "positions_angstrom": {"Ge": [[9.89, 3.254, 7.847], [7.395, 5.217, 5.713], [10.067, 5.003, 3.404], [5.515, 6.892, 8.47], [4.002, 10.319, 12.458], [2.087, 0.289, 2.243], [0.537, 9.828, 6.089], [1.331, 13.738, 13.66], [10.596, 7.357, 6.213], [1.752, 10.505, 11.462], [8.785, 3.044, 2.317], [4.089, 9.116, 8.584], [4.042, 12.773, 2.832], [13.393, 4.804, 10.835], [8.842, 6.858, 4.54], [5.706, 3.776, 11.29], [0.668, 13.53, 6.337], [5.973, 6.169, 2.545], [4.492, 2.336, 12.985], [8.79, 13.278, 10.323], [5.952, 1.45, 8.104], [4.7, 13.11, 8.799], [12.064, 9.153, 5.137], [5.879, 13.045, 1.229], [5.892, 1.492, 5.557], [9.396, 7.108, 8.646], [6.336, 12.196, 10.449], [3.848, 4.372, 2.053], [5.706, 7.116, 0.144], [1.474, 11.549, 7.519], [12.05, 13.596, 7.108], [0.627, 12.999, 3.891], [2.718, 0.513, 9.802], [8.23, 1.657, 9.158], [0.081, 7.503, 8.443], [2.512, 2.547, 3.135], [7.705, 11.843, 2.553], [1.213, 12.28, 9.859], [11.49, 1.923, 10.795], [1.078, 10.576, 3.806], [3.919, 11.302, 7.16], [3.325, 0.334, 12.219], [10.663, 13.103, 4.854], [7.536, 3.039, 4.556], [4.763, 13.027, 5.201], [10.913, 12.425, 9.133], [5.746, 6.335, 11.402], [5.164, 12.516, 12.673], [0.481, 2.33, 0.033]], "Se": [[7.47, 8.477, 7.753], [9.948, 11.368, 13.396], [3.607, 2.398, 5.342], [7.998, 5.025, 8.027], [12.402, 2.057, 7.938], [0.181, 9.949, 13.177], [2.008, 8.511, 10.028], [8.147, 6.558, 11.147], [10.912, 10.087, 8.776], [0.423, 3.179, 4.208], [12.189, 13.141, 2.966], [6.632, 11.448, 4.831], [11.02, 1.485, 13.298], [7.858, 5.103, 1.225], [7.842, 2.731, 11.332], [5.792, 1.765, 1.243], [10.099, 10.658, 5.069], [0.218, 2.53, 11.299], [11.876, 5.485, 1.767], [2.559, 3.805, 13.633], [4.68, 3.278, 9.125], [2.648, 6.153, 3.256], [5.205, 6.243, 5.943], [0.112, 6.177, 12.715], [6.972, 9.245, 0.084], [9.324, 2.004, 5.813], [1.598, 7.71, 6.491], [8.866, 0.032, 3.315], [11.342, 5.095, 5.678], [11.129, 4.704, 10.313], [1.036, 5.274, 8.982], [5.518, 9.717, 10.601], [3.457, 8.264, 13.708], [7.202, 8.276, 3.503], [12.728, 12.941, 10.713], [10.596, 7.967, 13.244], [3.31, 10.389, 2.762], [13.023, 9.235, 2.86]], "Sn": [[2.775, 6.421, 11.744], [9.886, 5.284, 12.937], [12.468, 12.448, 13.59], [1.43, 2.106, 7.631], [9.156, 9.574, 1.802], [12.529, 8.326, 11.469], [8.608, 10.936, 7.522], [8.719, 9.308, 11.674], [2.737, 4.992, 5.833], [13.607, 5.954, 3.922], [8.706, 0.06, 13.101], [12.133, 2.691, 1.988], [4.842, 9.371, 4.999]]}}, "run_times": ["melt and quench on a learned NEP in LAMMPS, and an anneal on PET-MAD-S 1.6, 6 runs (100 atoms): 1,205 to 1,293 s each on 4 vCPUs (AMD EPYC).", "r²SCAN+rVV10 relaxation in VASP, 6 runs (100 atoms): 621 to 1,909 s each on 16 vCPUs (AMD EPYC).", "r²SCAN response to a field in VASP, with no result: 6,407 s on 16 vCPUs (AMD EPYC).", "r²SCAN+rVV10 elastic constants in VASP, 6 runs (100 atoms): 615 to 1,274 s each on 16 vCPUs (AMD EPYC, Intel Xeon).", "HSE06 levels in VASP, 4 runs (100 atoms): 104 to 370 s each on 16 vCPUs (AMD EPYC, Intel Xeon).", "r²SCAN optical spectrum in VASP, 4 runs (100 atoms): 383 to 611 s each on 16 vCPUs (AMD EPYC).", "r²SCAN response to a field in VASP, 3 runs (100 atoms): 1,955 to 3,421 s each on 16 vCPUs (AMD EPYC).", "r²SCAN+rVV10 force constants in VASP, 3 runs (100 atoms): 428 to 676 s each on 16 vCPUs (AMD EPYC)."]}